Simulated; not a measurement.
{"formula": "Rb2SrCeS4", "space_group": "P2/m", "property": "effective masses", "method": {"name": "r²SCAN+rVV10 without spin–orbit coupling or phonons, as the bare bands' conductivity masses, averaged over each edge's carriers at 300 K", "program": "The DFT code and BoltzTraP2 26.3.1"}, "notes": ["A carrier's mass is the harmonic mean over directions.", "The distance to the next band is the least at one k-point, among the states within 0.1 eV of the edge.", "Values are capped at 50 mₑ. A heavier mass is only rough, and the interpolation's noise can make it far too light.", "Coordinates of k are in the reciprocal axes of the conventional cell.", "The remaining notes are on the crystal's structure and ground state.", "r²SCAN leaves the 4f electron of trivalent Ce at the Fermi level, which can make an insulator a metal. A partly filled 4f shell has several states in r²SCAN, and a calculation can end in one that is up to 0.1 eV per atom above the lowest.", "The gap in r²SCAN+rVV10 is typically 20 to 30% too narrow, by our tests."], "caution": "Some of these results are doubtful; see the notes after them.", "structure": {"cell": {"a": 7.33, "b": 4.239, "c": 7.951, "beta": 107.76}, "sites": [["Rb", "1a", 0, 0, 0], ["Rb", "1e", 0.5, 0.5, 0], ["Sr", "1f", 0, 0.5, 0.5], ["Ce", "1g", 0.5, 0, 0.5], ["S", "2m", 0.26, 0, 0.699], ["S", "2n", 0.287, 0.5, 0.3043]], "relaxed_in": "r²SCAN+rVV10", "starting_structure": "a calculated one from the Alexandria database"}, "values": {"electron_mass_mₑ": 30, "electron_masses_by_direction_mₑ": {"along b": 10, "at 8° from [101]": "over 50", "at 3° from [10−1]": "over 50"}, "electron_density_of_states_mass_mₑ": 29, "effective_density_of_conduction_states_at_300_K_per_cm3": 4e+21, "conduction_bottom_at": "zone-boundary point k = (0.5, 0.5, 0)", "distance_to_the_next_conduction_band_eV": 0.0, "hole_mass_mₑ": 1.3, "hole_masses_by_direction_mₑ": {"at 4° from the normal to the bc plane": 0.88, "along b": 1.4, "at 4° from c": 1.9}, "hole_density_of_states_mass_mₑ": 1.2, "effective_density_of_valence_states_at_300_K_per_cm3": 3.5e+19, "valence_top_at": "zone-boundary point k = (0.5, 0, −0.5)", "distance_to_the_next_valence_band_eV": 0.13}, "ground_state": {"method": "r²SCAN+rVV10", "program": "dft", "energy_above_hull_meV_per_atom": 8, "magnetic_order": "none"}, "notes_on_the_results": {"notes": ["Electrons, whose edge lies at the zone-boundary point k = (0.5, 0.5, 0): 10.3 mₑ along b, 330 at 8° from [101] and 1500 at 3° from [10−1], with a harmonic mean of 29.9. Their density-of-states mass, with all bands and valleys, is 29.2 mₑ. At the edge's own wavevector, the next band lies 0.04 eV higher. Among the states within 0.1 eV of the edge, that vertical distance falls to zero.", "The gap of these bands, 1.14 eV, is well under HSE06's with spin–orbit coupling, 1.95, so their edges may be other states than the real ones, or have other shapes.", "The conduction band may be cerium's 4f, which r²SCAN misplaces.", "A check of the slopes at some points suggests that the interpolation makes the electrons about 9% too heavy.", "The remaining notes are on the crystal's structure and ground state.", "Its Ce comes out tetravalent, with no moment, which is doubtful in a compound without N, O, F or Cl: in our tests Ce was trivalent in all 30 such compounds that had a gap and a measured structure, though most of their formulas ask for that. So the real crystal, if it exists, may have moments on Ce, and then a narrower gap or none, whatever the method's usual error."], "on_the_method": {"known_error": "We have no test on bands as narrow as its electrons', whose masses depend strongly on the functional, and whose real carriers often hop as small polarons."}}, "run_times": {"this_property": ["r²SCAN+rVV10 single point with band energies, 5 runs (8 atoms, 36 k-points): from 5 s (bands at 72 k-points) to 10 s (bands at 320 k-points) on 16 vCPUs, summing to 39 s.", "BoltzTraP2, band interpolation and Boltzmann transport (8 atoms, 10 bands, 550 irreducible k-points): 11 s on 4 vCPUs (AMD EPYC).", "Together these used 11 vCPU-minutes."]}}